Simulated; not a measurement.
{"formula": "Er5Bi3", "space_group": "Pnma", "property": "Bader charges", "method": {"name": "r²SCAN+rVV10, with Bader's analysis of the density", "program": "our DFT code", "known_error": "In our tests on ten compounds of lanthanides with 4f in the core, our DFT code's charge on the lanthanide was 0.03 to 0.08 e higher than VASP's, and no other element's differed by more."}, "notes": ["Sites are numbered by element in the order of the structure's list, and are given only where an element's atoms differ by 0.05 e or more.", "A Bader charge is not an oxidation state: in a salt it's usually smaller, and in an alloy it also counts how the atoms share the space.", "Our own script averages the atoms' charges, and gives any maximum of the density on a bond between two like atoms of a non-metal or metalloid to those atoms.", "Electrons between the atoms, as in an electride, count as an atom's unless the density has a maximum there.", "The values leave out spin–orbit coupling.", "The remaining notes are on the crystal's structure and ground state.", "Er is calculated as trivalent, with its 4f electrons held in the core, so their moment and levels are left out. Its PAW file is pslibrary's, regenerated with an added f projector that was set by agreement with VASP.", "The ground state's values with spin–orbit coupling are our DFT code's without it, plus the changes that VASP finds in r²SCAN, since our DFT code can't add it with our PAW files that hold 4f electrons in the core."], "values": {"mean_charges_e": {"Er": 1.12, "Bi": -1.87}, "charges_of_unlike_sites_e": {"Er1": 0.92, "Er2": 1.4, "Er3": 1.2, "Er4": 1.05, "Bi1": -1.99, "Bi2": -1.81}, "mean_basin_volumes_Å3": {"Er": 20.5, "Bi": 40.4}}, "structure": {"cell": {"a": 11.819, "b": 9.306, "c": 8.136}, "sites": [["Er", "4c", 0.0048, 0.25, 0.02], ["Er", "4c", 0.2269, 0.25, 0.3287], ["Er", "4c", 0.2908, 0.25, 0.8391], ["Er", "8d", 0.0648, 0.0633, 0.6889], ["Bi", "4c", 0.4716, 0.25, 0.1016], ["Bi", "8d", 0.1751, 0.5074, 0.0625]], "relaxed_in": "r²SCAN+rVV10", "starting_structure": "a calculated one from the Materials Project"}, "ground_state": {"method": "r²SCAN+rVV10", "program": "our DFT code", "energy_above_hull_meV_per_atom": 0, "magnetic_order_without_4f_moments": "none"}, "run_times": {"this_property": ["Our DFT code, r²SCAN+rVV10 single point with Bader charges (32 atoms, 96 k-points): 1.9 min on 16 vCPUs (Intel Xeon)."]}}